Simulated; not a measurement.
{"formula": "Ag2PdO2", "space_group": "Immm", "property": "relaxed structure and ground state", "method": {"name": "PBE", "program": "VASP 6.6.1", "in_general": "The crystal is relaxed with density functional theory in VASP, a plane-wave PAW code, using PBE, a GGA functional, with spin. DFT starts from a learned potential's guess (PET-MAD or PET-OMat) where that lies near the starting structure, and from the starting structure too where the guess goes far. A few collinear magnetic orders are tried wherever a moment survives, and the relaxation keeps the starting symmetry unless such an order lowers it. All this is at 0 K, for perfectly ordered crystals, without zero-point energy, spin–orbit coupling, a Hubbard U or long-range dispersion forces. VASP gives the energies, forces and stresses, and our own optimiser moves the atoms and the cell, with the stress corrected for the finite cutoff."}, "structure": {"cell": {"a": 3.045, "b": 4.568, "c": 10.264}, "sites": [["Ag", "4i", 0, 0, 0.3602], ["Pd", "2a", 0, 0, 0], ["O", "4j", 0.5, 0, 0.1354]], "relaxed_in": "PBE", "starting_structure": "a measured one from the Crystallography Open Database", "before_relaxation": {"space_group": "Immm", "cell": {"a": 3.008, "b": 4.555, "c": 9.898}, "sites": [["Ag", "4i", 0, 0, 0.3576], ["Pd", "2a", 0, 0, 0], ["O", "4j", 0.5, 0, 0.1373]]}}, "values": {"volume_Å3_per_atom": 14.28, "density_g_per_cm3": 8.24, "formation_energy_eV_per_atom": -0.19, "band_gap_eV": 0.0, "magnetic_order": "none"}, "measured": ["Measured at an unlisted temperature: a = 3.008 Å, b = 4.555 Å and c = 9.898 Å (Schreyer and Jansen, Solid State Sciences, 2001; COD 1509691). The relaxed volume is 5.3% larger. In the measured cell, the relaxed fractional coordinates put every atom within 0.03 Å of its measured place."], "notes_on_the_results": {"notes": ["Relaxed Ag₂PdO₂: space group Immm, 5 atoms in the primitive cell, 14.28 Å³ per atom, 8.24 g/cm³", "Neighbours: Ag has 4 O (2 at 2.28 and 2 at 2.76 Å, the nearest two 178° apart), 3 Ag (1 at 2.87 and 2 at 3.05 Å) and 4 Pd at 3.10 Å. Pd has 4 O at 2.06 Å, 2 Pd at 3.05 Å and 8 Ag at 3.10 Å. O has 2 Pd at 2.06 Å (95° apart) and 4 Ag (2 at 2.28 and 2 at 2.76 Å).", "The strongest bonds, judged by their lengths, form layers, but the longer bonds between those, of which the shortest is Ag–O at 2.76 Å, add up to enough for the network to count as three-dimensional.", "Formation energy: −0.190 eV per atom, from fcc Ag (space group Fm-3m), fcc Pd (space group Fm-3m, ferromagnetic in PBE, unlike the real metal) and O₂ molecules.", "Magnetism: no moments. No lower state came from starting with parallel spins.", "Band gap (PBE): none, as the valence and conduction bands overlap, by at least 0.06 eV. The density of states at the Fermi level, averaged over about 0.1 eV, is 0.05 per eV per atom."]}, "run_times": {"this_calculation": ["VASP, PBE single point, 3 runs (5 atoms, light settings): from 17 s (64 k-points, spin-polarised) to 40 s (432 k-points, spin-polarised) on 16 vCPUs, summing to 79 s.", "The learned potential PET-OMat, finite-difference Hessian to precondition DFT's relaxation, 2 runs (5 atoms): 8 to 9 s each on 4 vCPUs (AMD EPYC).", "VASP, PBE relaxation, 2 runs (5 atoms): 48 s (648 k-points, 2 steps) and 68 s (320 k-points, 4 steps) on 16 vCPUs (Intel Xeon).", "VASP, PBE single point with band energies (5 atoms, 648 k-points, bands at 1,155 k-points): 2.4 min on 16 vCPUs (Intel Xeon).", "Together these used 91 vCPU-minutes."]}}